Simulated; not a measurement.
{"formula": "LiGa2NbO6", "space_group": "C2/c", "property": "spin–orbit splittings at the band edges", "method": {"name": "r²SCAN with spin–orbit coupling", "program": "dft", "known_error": "In our tests on 11 semiconductors with no atom heavier than tellurium, r²SCAN's split-off energies were typically 5% under the measured ones (in Carrier and Wei, arXiv:cond-mat/0403409), while its gaps are usually too narrow, and its spin splittings have had only one test against measurement (Sakano et al., arXiv:1205.3005)."}, "notes": ["The bands, and so the gap, were made self-consistent with spin–orbit coupling, with no atom moved.", "The crystal has an inversion, which with time reversal keeps every level twofold, so no band's spins are split.", "Coordinates of k are in the reciprocal axes of the conventional cell.", "The remaining notes are on the crystal's structure and ground state.", "In a wide-gap oxide of Ti, V, Nb, Ta, Mo or W, the gap in r²SCAN is typically 0 to 15% below the measured edge of absorption, by our tests."], "structure": {"cell": {"a": 9.64, "b": 9.098, "c": 5.225, "beta": 99.73}, "sites": [["Li", "4e", 0, 0.0954, 0.25], ["Ga", "8f", 0.1871, 0.4115, 0.3097], ["Nb", "4e", 0, 0.755, 0.25], ["O", "8f", 0.1061, 0.2672, 0.0938], ["O", "8f", 0.1187, 0.0995, 0.6309], ["O", "8f", 0.1331, 0.4152, 0.633]], "relaxed_in": "r²SCAN", "starting_structure": "a calculated one from the Alexandria database"}, "values": {"r²SCAN_gap_without_the_coupling_eV": 3.8, "r²SCAN_gap_with_the_coupling_eV": 3.8, "valence_top_at": "zone-boundary point k = (1, 0, 0)", "conduction_bottom_at": "zone-boundary point k = (1, 0, 0)", "valence_spin_splitting_meV": 0, "valence_spin_splitting_coefficient_α_eV_Å": 0, "conduction_spin_splitting_meV": 0, "conduction_spin_splitting_coefficient_α_eV_Å": 0}, "ground_state": {"method": "r²SCAN", "program": "dft", "energy_above_hull_meV_per_atom": 48, "magnetic_order": "none"}, "notes_on_the_results": {"notes": ["Without the coupling, neither edge is a threefold level that lies clear of the other bands, so no split-off energy is given."]}, "run_times": {"this_property": ["r²SCAN+SOC single point with band energies (20 atoms, 48 k-points, with a search for the band edges over many further k-points): 10 s on 16 vCPUs (Intel Xeon)."]}}